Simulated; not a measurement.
{"material": "amorphous Zr₇₆Hf₁₄Ta₁₀ oxide", "nominal_atomic_percent": {"Hf": 4.59, "O": 67.21, "Ta": 3.28, "Zr": 24.92}, "how_its_cells_were_made": "The learned potential PET-MAD-S 1.6 cooled 6 melts of about 100 atoms (starting temperature 3800 to 4200 K) at 83 to 93 K/ps, with its pressure corrected to DFT's, to 45% of their starting temperature, and then to 300 K in a few ps. VASP, in r²SCAN+rVV10 without spin, then relaxed each glass's atoms and volume at 0 K. Springs kept the hot anions from pairing. So fast a quench leaves more disorder than a real glass has, and the composition may really crystallise or unmix.", "cells": 6, "density": {"method": "The volume that VASP's r²SCAN+rVV10 gave after the learned potential's quench.", "known_error": "It was 4% from the measured density (root mean square) in 45 oxide glasses and dense films.", "g_per_cm3": 6.36}, "thermal_conductivity": {"method": "Calculated by the harmonic theory of Allen and Feldman, in r²SCAN+rVV10 without spin, by our plane-wave PAW DFT code. That relaxed each cell's atoms again at its volume, to 0.003 eV/Å, and found its force constants by perturbation theory, at 500 eV and Γ. They were interpolated to 4×4×4 wavevectors, with the long-ranged forces of the Born charges. A mode's diffusivity sums its couplings to the others by the heat flux, and we gave that sum's delta function a Gaussian's standard deviation of 1.1 to 1.2 meV, which is four spacings of the lower half of the modes. The modes have Bose–Einstein statistics, and the structure is frozen at every temperature. Anharmonicity, the long free paths of sound waves, any electrons' heat and a film's interfaces are left out.", "known_error": "It usually reads low, and it failed its check on films. For about 55 bulk oxide glasses at room temperature, it gave a median 0.8 of the measured value, and 0.65 to 1.1 for eight in ten. About a quarter of those were measured as diffusivities, which we multiplied by our own heat capacities. For 19 oxide and nitride films the median was 0.8 too, but that range was 0.5 to 1.6, and it predicted the changes between one laboratory's films no better than assuming none. In–Zn and In–Ga–Zn oxides read 0.45 to 0.75, and no oxide of Hf or Zr could be checked. Other temperatures are nearly unchecked, and the cold values can be much lower still, as Si₃N₄'s was at 100 K.", "numerical_tests": "In tests on three to fourteen oxide cells each, other k-points, a higher cutoff or HSE06 moved the value at 300 K by under 2%. Twice the atoms moved Al₂O₃'s by 2%, and SiO₂'s by −1 ± 8%. VASP's force constants, with our own sum, agreed within 3% in two cells.", "cautions": ["Some of these results are doubtful; see the notes after them."], "at_300_k_w_per_m_k": 0.971, "its_standard_error_over_the_cells": 0.01, "by_cell_at_300_k_w_per_m_k": {"1": 0.932, "2": 0.954, "3": 0.985, "4": 0.965, "5": 0.976, "6": 1.01}, "thermal_diffusivity_at_300_k_mm2_per_s": 0.385, "by_temperature_w_per_m_k": {"100 K": 0.454, "150 K": 0.651, "200 K": 0.796, "250 K": 0.898, "300 K": 0.971, "400 K": 1.06, "500 K": 1.11, "600 K": 1.14}, "notes_on_the_results": {"cautions": ["In cell 6, some interpolated modes away from Γ are imaginary, and are left out."]}}, "minimum_thermal_conductivity": {"method": "Cahill and Pohl's formula, for comparison, with the speeds of sound from Voigt's averages of VASP's r²SCAN+rVV10 elastic constants. For those a learned potential proposed how the ions follow a strain.", "known_error": "For about 75 oxides and nitrides, the value at 300 K was a median 1.0 times the measured one, and 0.7 to 1.6 for eight in ten. Such cells' Young's moduli average about a fifth under the measured ones, so the speeds are probably a tenth low.", "longitudinal_and_transverse_speeds_km_per_s": [5.45, 2.88], "at_300_k_w_per_m_k": 1.0, "at_high_temperature_w_per_m_k": 1.2}, "thermodynamics": {"method": "Our harmonic sums over the same r²SCAN+rVV10 modes of our DFT code, at constant volume.", "known_error": "They weren't checked against measurements. They leave out anharmonicity, expansion, the glass transition and the configurational entropy.", "heat_capacity_j_per_g_k": {"100 K": 0.153, "150 K": 0.241, "200 K": 0.309, "250 K": 0.359, "300 K": 0.396, "400 K": 0.442, "500 K": 0.468, "600 K": 0.484}, "vibrational_entropy_at_300_k_j_per_k_and_mole_of_atoms": 18.9, "zero_point_energy_mev_per_atom": 68.8}, "vibrations": {"method": "Our sums over the same harmonic r²SCAN+rVV10 modes and Allen–Feldman diffusivities of our DFT code, with the cells pooled. A participation ratio is 1 where all atoms share a mode's energy equally.", "known_error": "They weren't checked against measurements. In four cells of various glasses, VASP's wavenumbers agreed within about 5 cm⁻¹ (root mean square). So small a cell describes the lowest band poorly, and overstates a localised mode's participation ratio.", "columns": ["per cent of the modes", "their mean diffusivity in mm²/s", "per cent of the conductivity at 300 K", "their mean participation ratio at Γ", "per cent of the infrared intensity at Γ, by the Born charges of every cell"], "by_wavenumber_per_cm": {"0 to 50": [1.2, 1.063, 4.4, 0.13, 0.1], "50 to 100": [5.7, 0.588, 11.4, 0.24, 0.7], "100 to 150": [8.9, 0.464, 13.7, 0.29, 1.5], "150 to 200": [8.7, 0.435, 12.3, 0.36, 2.9], "200 to 250": [9.0, 0.387, 10.9, 0.4, 6.6], "250 to 300": [8.7, 0.352, 9.1, 0.42, 12.0], "300 to 350": [8.2, 0.329, 7.6, 0.44, 16.1], "350 to 400": [7.7, 0.325, 6.6, 0.41, 15.1], "400 to 450": [7.6, 0.327, 6.1, 0.39, 11.8], "450 to 500": [7.3, 0.313, 5.2, 0.36, 11.5], "500 to 550": [6.7, 0.293, 4.1, 0.33, 7.9], "550 to 600": [5.6, 0.286, 3.0, 0.29, 5.1], "600 to 650": [3.5, 0.293, 1.7, 0.27, 3.0], "650 to 700": [3.1, 0.311, 1.5, 0.31, 1.9], "700 to 750": [3.4, 0.3, 1.4, 0.27, 1.4], "750 to 800": [3.0, 0.2, 0.7, 0.17, 1.3], "800 to 850": [1.2, 0.108, 0.1, 0.1, 0.7], "850 to 900": [0.4, 0.07, 0.0, 0.06, 0.3]}}, "dielectric_response": {"method": "Perturbation theory in r²SCAN+rVV10 by our DFT code, on a shifted 2×2×2 mesh, with the ions' part from the harmonic modes at Γ. One soft mode can dominate that part in a cell, so these are medians over every cell.", "known_error": "These weren't themselves checked against measurements. In 356 oxide cells both constants were a median 2% above those of a method in VASP, whose static constant erred by about 25% against measured oxides. That one was 1.6 to 1.8 times too high for five of nine films with much La or Zr, and only 0.4 to 0.6 of the four highest measured constants, those of Nb₂O₅, SrTa₂O₆, LaLuO₃ and a bismuth borate.", "electronic_dielectric_constant": 4.72, "static_dielectric_constant": 22.7, "mean_born_charges_e": {"Hf": 5.07, "O": -2.57, "Ta": 6.01, "Zr": 5.21}}, "run_times": ["r²SCAN+rVV10 relaxation, perturbation theory with a field and Allen–Feldman sums in our DFT code, 6 runs (97 to 104 atoms): 528 to 736 s each on 16 vCPUs (AMD EPYC)."]}